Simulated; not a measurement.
{"formula": "AlSb", "space_group": "F-43m", "property": "sound speeds, the Debye temperature, and rough estimates of the thermal conductivity", "method": {"name": "Christoffel's equation for sound, starting from the crystal as relaxed in LAK", "program": "VASP 6.6.1", "run_in": "LAK", "by_quantity": ["Debye temperature, longitudinal speed of sound, transverse speed of sound: LAK, from the elastic constants"], "in_general": "The elastic constants, from strained cells in the ground state's own method, give the speeds and the Debye temperature. Cahill's model gives the conductivity of a glass, and Slack's formula a rough one for the crystal, with no scattering calculated and the anharmonicity guessed from Poisson's ratio. In our test on 51 measured crystals, with r²SCAN's elastic constants, Slack's was typically off by a factor of 2.6, either way. The ground state's own program gives the stresses. Our own scripts fit the elastic constants to them, and apply the published formulas."}, "structure": {"cell": {"a": 6.272}, "sites": [["Al", "4a", 0, 0, 0], ["Sb", "4c", 0.25, 0.25, 0.25]], "relaxed_in": "LAK", "starting_structure": "a measured one from the Crystallography Open Database"}, "values": {"longitudinal_sound_speed_of_a_polycrystal_in_km/s": 4.92, "shear_sound_speed_of_a_polycrystal_in_km/s": 2.9, "Debye_mean_of_the_sound_speeds_in_km/s": 3.19, "highest_sound_speed_in_any_direction_in_km/s": 5.2, "lowest_sound_speed_in_any_direction_in_km/s": 2.45, "acoustic_impedance_of_a_polycrystal_in_MRayl": 19.7, "Debye_temperature_from_the_elastic_constants_in_K": 303, "least_lattice_thermal_conductivity_at_300_K_by_Cahill's_model_in_W/(m_K)": 0.57, "lattice_thermal_conductivity_at_300_K_by_Slack's_formula_in_W/(m_K)": 21.7}, "notes_on_the_results": {"notes": ["Sound, from the elastic constants by VASP's LAK: in a polycrystal 4.92 km/s lengthwise and 2.90 in shear, from a bulk modulus of 52.2 GPa, a shear modulus of 33.7 GPa and a density of 4.01 g/cm³. Its acoustic impedance is 19.7 MRayl.", "The three waves' speeds in km/s are 4.59, 3.25 and 3.25 along a. Over all directions they range from 2.45 to 5.20.", "Debye temperature: 303 K, from a mean speed of 3.19 km/s, which is over the single crystal's directions and weights the slowest waves most.", "Cahill's model gives 0.57 W/(m K) at 300 K for the conductivity that its lattice would have as a glass, which is roughly the least that it could have.", "Slack's formula gives 22 W/(m K) at 300 K, for 2 atoms in the primitive cell and a Grüneisen parameter of 1.43, which is only guessed from Poisson's ratio, 0.23. No scattering of phonons was calculated."]}, "run_times": {"this_calculation": ["The learned potential PET-OMat, finite-difference Hessian to precondition DFT's relaxation, 2 runs (2 atoms): 12 to 13 s each on 4 vCPUs (AMD EPYC).", "VASP, LAK relaxation in a fixed cell for the elastic constants, 2 runs (2 atoms, 7×7×7 k-mesh, 3 steps): 99 s to 1.7 min each on 4 vCPUs (AMD EPYC).", "Together these used 15 vCPU-minutes."]}}